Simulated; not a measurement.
{"subject": "Diffusion of In along the coincidence interface of Cu(111) with O-terminated α-quartz SiO2(0001)", "series": ["Solutes and the host's own atoms diffusing along the coincidence interface of Cu(111) with O-terminated α-quartz SiO2(0001), in which the moving element changes", "Diffusion of In along interfaces of Cu (fcc), in which the liner or cap changes"], "method": "Plane-wave PAW r²SCAN, at a cutoff of 540 eV, with no spin–orbit coupling, zero-point energy, tunnelling or entropy. The periodic cell has 138 sites and one defect, 8.8 Å from its images. Its size is fixed, as are the atoms at its second interface, 14.3 Å away through the Cu and 10.8 Å on the other side. The perfect crystal's cell has 108 sites, and meshes that are about as dense. A learned potential proposed the defect's forms and the hops between them, some of several atoms at once, from 4.5 Å into the Cu, where heights are negative, to 1.0 Å beyond the interface. The guest wasn't tried on the sites of the SiO2 or inside that, where it may lie lower. An optimiser of ours then relaxed on r²SCAN's forces the forms that might be lowest, and the forms and saddles of the lowest routes, aiming at 0.03 eV/Å, on 6 k-points and with a Gaussian smearing of 0.25 eV. Those runs had no spin. It passed by those of the host's hops that the potential, corrected by the case's DFT results, put about 0.3 eV or more under their route's top. For some lesser hop it found only a path that stays under the route's top, and no saddle. Hops in which atoms pass from site to site in a ring round the cell were left out. Each relaxed hop was traced from end to end, in steps that move no atom by more than about 1 Å, so a short one may have no points but its ends and its top. No frequencies were calculated. Each energy is a single point on 36 k-points, with a search for lower electronic states, extrapolated from a smearing of 0.15 eV. There the program solves a few k-points and interpolates to the rest, and the search's trials take a coarser mesh. The other methods are such single points on r²SCAN's deciding structures, on 36 k-points, scaled to their own volume of Cu: PBEsol (510 eV, lengths × 0.9964) and RPBE (510 eV, lengths × 1.0269). Lengths, charges and moments are r²SCAN's. A route is a chain of hops that carries In on without end, at least partly along the named direction, and its migration barrier is its highest point over that defect's lowest form. A guest and its vacancy or extra atom travel together, within about half the cell's width, so routes on which they part are left out. Each activation energy counts from the lowest state in its own cell, so where the interface binds the mover it can have a higher one than the crystal and still carry more. An activation energy adds the cost of forming that defect from the lowest state of In in the same cell, with the host's atoms taken from or given to the perfect crystal.", "known_errors": "In random cases without a gap, a second search, twice as hard and on another potential, changed the easiest direction's value by 0.03 eV on average (2% of the mean value), and by over 0.1 eV in 4 of 32, and the other direction's by 0.02 eV on average (1% of the mean value), and by over 0.1 eV in 3 of 32. In tests, mostly of metals' grain boundaries, a new search in a cell of about twice the area changed the easiest direction's value by 0.15 eV on average (8% of the mean value), and by over 0.1 eV in 7 of 12, and the other direction's by 0.13 eV on average (6% of the mean value), and by over 0.1 eV in 3 of 11. One ordered boundary or interface at 0 K isn't a real one, which is more disordered and has many routes.", "lab_check": "This sort missed its lab check, of activation energies along wires' interfaces. Differences between liners or caps were off by 0.39 eV, or 128% of their measured size. Real liners and caps are often amorphous, and ours are crystals.", "clean_interface": {"method": "r²SCAN", "surface_cells_of_wire_and_partner": [4, 1], "angle_between_their_shortest_lattice_vectors_deg": 0.0, "wire_strain_percent": 0, "partner_principal_strains_percent": [2.8, 2.8], "wire_thickness_A": 14.3, "partner_thickness_A": 10.9, "wire_atoms_in_a_full_layer": 12, "wire_atoms_added_at_the_interface": 3, "wires_outer_layers": [{"atoms": 3, "spacing_from_the_partners_first_layer_A": 0.12}, {"atoms": 12, "spacing_from_the_partners_first_layer_A": 2.1}], "pairs_across_the_interface": {"Cu-O": {"shortest_A": 1.81, "within_2.38_A": {"pairs_per_nm2": 18.1, "mean_A": 1.93}}, "Cu-Si": {"shortest_A": 2.73, "within_2.92_A": {"pairs_per_nm2": 9.0, "mean_A": 2.76}}}, "work_of_separation_J_m2": 4.25, "parted_face": "The faces keep the interface's own arrangement or number of atoms, so they aren't both perfect.", "work_of_adhesion_against_a_perfect_face_J_m2": 3.77, "work_of_parting_one_layer_within_the_wire_J_m2": 3.17, "bonds_that_the_partners_bare_face_formed_A": {"O-O": [1.61, 1.61, 1.61]}, "found_by": "learned potentials' searches over translations and the number of the wire's atoms, with the lowest forms relaxed in r²SCAN. The orientation and termination were chosen, and the interface was kept sharp."}, "in_the_perfect_crystal": [{"defect": "In on a site", "searched": {"PET-MAD": {"starts": 5, "forms": 1}, "r²SCAN": {"forms": 1}}, "forms": [{"form": "A", "In": {"neighbours_A": {"Cu": [2.61, 2.61, 2.61, 2.61, 2.62, 2.62, 2.62, 2.62, 2.62, 2.62, 2.62, 2.62]}, "next_atom_beyond_those_A": 3.58, "Voronoi_volume_A3": 12.7, "from_the_nearest_Cu_site_A": 0.0, "Bader_charge_e": 0.41}, "over_the_lowest_form_eV": {"r²SCAN": 0.0}}], "lowest_form_over_the_lowest_state_of_In_here_eV": {"r²SCAN": 0.0, "PBEsol": 0.0, "RPBE": 0.0}}, {"defect": "In in place of Cu, with one Cu vacancy", "searched": {"PET-MAD": {"starts": 20, "forms": 5, "paths": 9}, "r²SCAN": {"forms": 2, "paths": 2, "further_tops_looked_at": 1}}, "forms": [{"form": "A", "In": {"neighbours_A": {"Cu": [2.56, 2.56, 2.56, 2.56, 2.61, 2.61, 2.69, 2.69, 2.69, 2.69, 2.76]}, "next_atom_beyond_those_A": 3.38, "Voronoi_volume_A3": 14.1, "from_the_nearest_Cu_site_A": 0.22, "Bader_charge_e": 0.43}, "emptiest_Cu_site_before_it_was_emptied": {"neighbours_A": {"Cu": [2.53, 2.53, 2.53, 2.53, 2.53, 2.53, 2.53, 2.53, 2.53, 2.53, 2.53, 2.53]}, "next_atom_beyond_those_A": 3.58, "Voronoi_volume_A3": 11.4}, "nearest_atom_to_that_site_now_A": 2.31, "In_to_that_A": 2.31, "over_the_lowest_form_eV": {"r²SCAN": 0.0}}, {"form": "B", "In": {"neighbours_A": {"Cu": [2.61, 2.61, 2.61, 2.61, 2.61, 2.62, 2.62, 2.62, 2.62, 2.62, 2.62, 2.62]}, "next_atom_beyond_those_A": 3.56, "Voronoi_volume_A3": 12.7, "from_the_nearest_Cu_site_A": 0.02, "Bader_charge_e": 0.41}, "emptiest_Cu_site_before_it_was_emptied": {"neighbours_A": {"Cu": [2.53, 2.53, 2.53, 2.53, 2.53, 2.53, 2.53, 2.53, 2.53, 2.53, 2.53, 2.53]}, "next_atom_beyond_those_A": 3.58, "Voronoi_volume_A3": 11.4}, "nearest_atom_to_that_site_now_A": 2.43, "In_to_that_A": 4.36, "over_the_lowest_form_eV": {"r²SCAN": 0.29}}], "lowest_form_over_the_lowest_state_of_In_here_eV": {"r²SCAN": 0.86, "PBEsol": 0.96, "RPBE": 0.76}, "main_hops": [{"hop": 1, "between_forms": ["A", "A"], "atoms_that_move_A": [["In", 2.09]], "In_at_the_top": {"neighbours_A": {"Cu": [2.46, 2.46, 2.46, 2.46, 2.79, 2.79, 2.79, 2.79]}, "next_atom_beyond_those_A": 3.32, "Voronoi_volume_A3": 15.6, "Bader_charge_e": 0.5}, "top_over_its_two_ends_eV": {"r²SCAN": [0.43, 0.43]}, "top_over_the_lowest_form_eV": {"r²SCAN": 0.43}}, {"hop": 2, "between_forms": ["A", "B"], "atoms_that_move_A": [["Cu", 2.42]], "Cu_at_the_top": {"neighbours_A": {"Cu": [2.34, 2.34, 2.34, 2.35]}, "next_atom_beyond_those_A": 2.74, "Voronoi_volume_A3": 14.5, "Bader_charge_e": 0.07}, "top_over_its_two_ends_eV": {"r²SCAN": [0.83, 0.54]}, "top_over_the_lowest_form_eV": {"r²SCAN": 0.83}}], "lowest_route_in_any_direction": {"hops_in_a_repeat": 7, "repeat_A": 2.53, "highest_hop": 2, "migration_barrier_eV": {"r²SCAN": 0.83, "PBEsol": 0.84, "RPBE": 0.71}}}, {"defect": "In as an interstitial, or on a site beside an interstitial Cu atom", "not_calculated": "The learned potential put this defect's forms, and any routes that it found, over 1 eV above another's."}], "at_the_interface": [{"defect": "In on a site", "searched": {"PET-MAD": {"starts": 25, "forms": 9}, "r²SCAN": {"forms": 1}}, "forms": [{"form": "A", "In": {"height_A": 0.71, "neighbours_A": {"O": [2.07, 2.17, 2.26, 2.43], "Cu": [2.44]}, "next_atom_beyond_those_A": 2.79, "Voronoi_volume_A3": 13.2, "from_the_nearest_Cu_site_A": 1.7, "Bader_charge_e": 1.37}, "over_the_lowest_form_eV": {"r²SCAN": 0.0}}], "lowest_form_over_the_lowest_state_of_In_here_eV": {"r²SCAN": 0.13, "PBEsol": 0.16, "RPBE": 0.06}}, {"defect": "In in place of Cu, with one Cu vacancy", "searched": {"PET-MAD": {"starts": 256, "forms": 222, "paths": 319}, "r²SCAN": {"forms": 21, "paths": 18, "further_tops_looked_at": 3}}, "forms": [{"form": "A", "In": {"height_A": 0.29, "neighbours_A": {"O": [2.11, 2.3, 2.31, 2.47], "Cu": [2.61, 2.68]}, "next_atom_beyond_those_A": 2.94, "Voronoi_volume_A3": 14.4, "from_the_nearest_Cu_site_A": 1.73, "Bader_charge_e": 1.25}, "emptiest_Cu_site_before_it_was_emptied": {"height_A": -1.36, "neighbours_A": {"Cu": [2.43, 2.43, 2.46, 2.46, 2.48, 2.53, 2.53, 2.55, 2.55, 2.58]}, "next_atom_beyond_those_A": 3.14, "Voronoi_volume_A3": 12.9}, "nearest_atom_to_that_site_now_A": 1.75, "In_to_that_A": 1.75, "over_the_lowest_form_eV": {"r²SCAN": 0.0}}, {"form": "B", "In": {"height_A": 0.3, "neighbours_A": {"O": [2.1, 2.28, 2.3, 2.46], "Cu": [2.6, 2.67]}, "next_atom_beyond_those_A": 2.94, "Voronoi_volume_A3": 14.4, "from_the_nearest_Cu_site_A": 1.62, "Bader_charge_e": 1.25}, "emptiest_Cu_site_before_it_was_emptied": {"height_A": -1.36, "neighbours_A": {"Cu": [2.43, 2.43, 2.44, 2.46, 2.48, 2.53, 2.53, 2.55, 2.55, 2.58]}, "next_atom_beyond_those_A": 3.12, "Voronoi_volume_A3": 12.8}, "nearest_atom_to_that_site_now_A": 1.72, "In_to_that_A": 1.72, "over_the_lowest_form_eV": {"r²SCAN": 0.09}}, {"form": "C", "In": {"height_A": 0.51, "neighbours_A": {"O": [2.08, 2.12]}, "next_atom_beyond_those_A": 2.35, "Voronoi_volume_A3": 14.7, "from_the_nearest_Cu_site_A": 2.09, "Bader_charge_e": 1.21}, "emptiest_Cu_site_before_it_was_emptied": {"height_A": -1.12, "neighbours_A": {"O": [2.05]}, "next_atom_beyond_those_A": 2.52, "Voronoi_volume_A3": 11.9}, "nearest_atom_to_that_site_now_A": 2.22, "In_to_that_A": 2.22, "over_the_lowest_form_eV": {"r²SCAN": 0.59}}, {"form": "D", "In": {"height_A": -0.61, "neighbours_A": {"O": [2.17, 2.23]}, "next_atom_beyond_those_A": 2.52, "Voronoi_volume_A3": 16.1, "from_the_nearest_Cu_site_A": 1.0, "Bader_charge_e": 0.99}, "emptiest_Cu_site_before_it_was_emptied": {"height_A": -1.14, "neighbours_A": {"O": [2.03]}, "next_atom_beyond_those_A": 2.52, "Voronoi_volume_A3": 11.7}, "nearest_atom_to_that_site_now_A": 1.75, "In_to_that_A": 1.75, "over_the_lowest_form_eV": {"r²SCAN": 0.75}}, {"form": "E", "In": {"height_A": 0.68, "neighbours_A": {"O": [2.06, 2.16, 2.29, 2.47], "Cu": [2.41]}, "next_atom_beyond_those_A": 2.83, "Voronoi_volume_A3": 13.5, "from_the_nearest_Cu_site_A": 1.62, "Bader_charge_e": 1.37}, "emptiest_Cu_site_before_it_was_emptied": {"height_A": -1.14, "neighbours_A": {"O": [2.03]}, "next_atom_beyond_those_A": 2.52, "Voronoi_volume_A3": 11.7}, "nearest_atom_to_that_site_now_A": 2.03, "In_to_that_A": 2.79, "over_the_lowest_form_eV": {"r²SCAN": 0.91}}, {"form": "F", "In": {"height_A": -0.9, "neighbours_A": {"O": [2.19], "Cu": [2.58, 2.59, 2.6, 2.62, 2.64, 2.67, 2.8, 2.84, 2.88, 2.93]}, "next_atom_beyond_those_A": 3.02, "Voronoi_volume_A3": 14.0, "from_the_nearest_Cu_site_A": 0.28, "Bader_charge_e": 0.77}, "emptiest_Cu_site_before_it_was_emptied": {"height_A": -1.36, "neighbours_A": {"Cu": [2.43, 2.43, 2.46, 2.46, 2.48, 2.53, 2.53, 2.55, 2.55, 2.58]}, "next_atom_beyond_those_A": 3.14, "Voronoi_volume_A3": 12.9}, "nearest_atom_to_that_site_now_A": 2.25, "In_to_that_A": 4.27, "over_the_lowest_form_eV": {"r²SCAN": 1.01}}, {"form": "G", "In": {"height_A": -0.89, "neighbours_A": {"O": [2.18, 2.94], "Cu": [2.58, 2.59, 2.59, 2.63, 2.65, 2.67, 2.8, 2.85, 2.88, 2.93]}, "next_atom_beyond_those_A": 3.11, "Voronoi_volume_A3": 13.9, "from_the_nearest_Cu_site_A": 0.3, "Bader_charge_e": 0.79}, "emptiest_Cu_site_before_it_was_emptied": {"height_A": -1.36, "neighbours_A": {"Cu": [2.43, 2.43, 2.44, 2.46, 2.48, 2.53, 2.53, 2.55, 2.55, 2.58]}, "next_atom_beyond_those_A": 3.12, "Voronoi_volume_A3": 12.8}, "nearest_atom_to_that_site_now_A": 2.28, "In_to_that_A": 4.32, "over_the_lowest_form_eV": {"r²SCAN": 1.01}}, {"form": "H", "In": {"height_A": -0.8, "neighbours_A": {"O": [2.27, 2.43], "Cu": [2.57, 2.61, 2.69, 2.77, 2.79, 2.8, 2.91]}, "next_atom_beyond_those_A": 2.94, "Voronoi_volume_A3": 14.9, "from_the_nearest_Cu_site_A": 0.41, "Bader_charge_e": 0.88}, "emptiest_Cu_site_before_it_was_emptied": {"height_A": -1.12, "neighbours_A": {"O": [2.05]}, "next_atom_beyond_those_A": 2.52, "Voronoi_volume_A3": 11.9}, "nearest_atom_to_that_site_now_A": 1.86, "In_to_that_A": 2.36, "over_the_lowest_form_eV": {"r²SCAN": 1.08}}], "lowest_form_over_the_lowest_state_of_In_here_eV": {"r²SCAN": 0.0, "PBEsol": 0.0, "RPBE": 0.0}, "main_hops": [{"hop": 1, "between_forms": ["D", "G"], "atoms_that_move_A": [["Cu", 2.46], ["In", 1.57]], "In_at_the_top": {"height_A": -0.59, "neighbours_A": {"O": [2.13, 2.39], "Cu": [2.53, 2.62, 2.67, 2.72]}, "next_atom_beyond_those_A": 2.86, "Voronoi_volume_A3": 14.8, "Bader_charge_e": 0.94}, "top_over_its_two_ends_eV": {"r²SCAN": [0.69, 0.43]}, "top_over_the_lowest_form_eV": {"r²SCAN": 1.44}}, {"hop": 2, "between_forms": ["D", "F"], "atoms_that_move_A": [["Cu", 2.26], ["In", 1.58]], "In_at_the_top": {"height_A": -0.71, "neighbours_A": {"O": [2.19, 2.45], "Cu": [2.54, 2.56, 2.71, 2.8, 2.86]}, "next_atom_beyond_those_A": 2.97, "Voronoi_volume_A3": 15.2, "Bader_charge_e": 0.9}, "top_over_its_two_ends_eV": {"r²SCAN": [0.69, 0.44]}, "top_over_the_lowest_form_eV": {"r²SCAN": 1.45}}, {"hop": 3, "between_forms": ["E", "C"], "atoms_that_move_A": [["Cu", 2.53]], "Cu_at_the_top": {"height_A": -1.36, "neighbours_A": {"Cu": [2.31, 2.36, 2.43, 2.6, 2.63, 2.78], "In": [2.81], "O": [2.82]}, "next_atom_beyond_those_A": 3.13, "Voronoi_volume_A3": 15.5, "Bader_charge_e": 0.13}, "top_over_its_two_ends_eV": {"r²SCAN": [0.63, 0.95]}, "top_over_the_lowest_form_eV": {"r²SCAN": 1.54}}, {"hop": 4, "between_forms": ["D", "one that isn't listed"], "atoms_that_move_A": [["Cu", 2.53], ["In", 0.81]], "In_at_the_top": {"height_A": -0.77, "neighbours_A": {"O": [2.19, 2.59], "Cu": [2.56, 2.58, 2.72, 2.75, 2.86, 2.87, 2.94, 2.96]}, "next_atom_beyond_those_A": 3.03, "Voronoi_volume_A3": 15.0, "Bader_charge_e": 0.87}, "top_over_the_lowest_form_eV": {"r²SCAN": 1.55}}, {"hop": 5, "between_forms": ["one that isn't listed", "G"], "atoms_that_move_A": [["Cu", 2.46]], "Cu_at_the_top": {"height_A": -1.26, "neighbours_A": {"Cu": [2.31, 2.33, 2.38, 2.62, 2.63]}, "next_atom_beyond_those_A": 2.92, "Voronoi_volume_A3": 16.9, "Bader_charge_e": 0.04}, "top_over_the_lowest_form_eV": {"r²SCAN": 1.57}}, {"hop": 6, "between_forms": ["one that isn't listed", "F"], "atoms_that_move_A": [["Cu", 2.45]], "Cu_at_the_top": {"height_A": -1.21, "neighbours_A": {"Cu": [2.32, 2.32, 2.38]}, "next_atom_beyond_those_A": 2.65, "Voronoi_volume_A3": 16.4, "Bader_charge_e": 0.04}, "top_over_the_lowest_form_eV": {"r²SCAN": 1.58}}, {"hop": 7, "between_forms": ["one that isn't listed", "one that isn't listed"], "atoms_that_move_A": [["Cu", 2.44]], "Cu_at_the_top": {"height_A": -1.18, "neighbours_A": {"Cu": [2.33, 2.35, 2.35, 2.57, 2.68, 2.75], "O": [2.51]}, "next_atom_beyond_those_A": 2.97, "Voronoi_volume_A3": 14.9, "Bader_charge_e": 0.17}, "top_over_the_lowest_form_eV": {"r²SCAN": 1.59}}, {"hop": 8, "between_forms": ["F", "H"], "atoms_that_move_A": [["Cu", 2.52]], "Cu_at_the_top": {"height_A": -1.11, "neighbours_A": {"Cu": [2.29, 2.39, 2.39, 2.55, 2.62, 2.81], "O": [2.46]}, "next_atom_beyond_those_A": 2.99, "Voronoi_volume_A3": 15.0, "Bader_charge_e": 0.18}, "top_over_its_two_ends_eV": {"r²SCAN": [0.62, 0.56]}, "top_over_the_lowest_form_eV": {"r²SCAN": 1.63}}], "lowest_route_along_[-101]": {"hops_in_a_repeat": 11, "repeat_A": {"[-101]": 5.06, "[1-21]": 0.0}, "highest_hop": 4, "migration_barrier_eV": {"r²SCAN": 1.55, "PBEsol": 1.64, "RPBE": 1.17}}, "lowest_route_along_[1-21]": {"hops_in_a_repeat": 13, "repeat_A": {"[-101]": 2.53, "[1-21]": 4.38}, "highest_hop": 8, "migration_barrier_eV": {"r²SCAN": 1.63, "PBEsol": 1.71, "RPBE": 1.17}}}, {"defect": "In as an interstitial, or on a site beside an interstitial Cu atom", "searched": {"PET-MAD": {"starts": 204, "forms": 82, "paths": 188}, "r²SCAN": {"forms": 11, "paths": 5, "further_tops_looked_at": 12}}, "forms": [{"form": "A", "In": {"height_A": 0.77, "neighbours_A": {"O": [2.09, 2.18, 2.25]}, "next_atom_beyond_those_A": 2.51, "Voronoi_volume_A3": 13.7, "from_the_nearest_Cu_site_A": 1.82, "Bader_charge_e": 1.32}, "host_atoms_well_off_their_sites": 4, "over_the_lowest_form_eV": {"r²SCAN": 0.0}}, {"form": "B", "In": {"height_A": 0.78, "neighbours_A": {"O": [2.08, 2.19, 2.25]}, "next_atom_beyond_those_A": 2.51, "Voronoi_volume_A3": 13.7, "from_the_nearest_Cu_site_A": 1.73, "Bader_charge_e": 1.31}, "Cu_atom_farthest_off_a_site": {"height_A": 0.59, "neighbours_A": {"O": [1.87, 1.94]}, "next_atom_beyond_those_A": 2.39, "Voronoi_volume_A3": 14.8, "from_the_nearest_Cu_site_A": 1.9}, "In_to_that_A": 3.51, "host_atoms_well_off_their_sites": 7, "over_the_lowest_form_eV": {"r²SCAN": 0.03}}, {"form": "C", "In": {"height_A": 0.77, "neighbours_A": {"O": [1.99, 2.19, 2.47, 2.53], "Cu": [2.43]}, "next_atom_beyond_those_A": 2.85, "Voronoi_volume_A3": 14.0, "from_the_nearest_Cu_site_A": 1.28, "Bader_charge_e": 1.35}, "Cu_atom_farthest_off_a_site": {"height_A": 0.47, "neighbours_A": {"O": [1.92, 1.96], "Cu": [2.33, 2.39, 2.46]}, "next_atom_beyond_those_A": 3.0, "Voronoi_volume_A3": 13.5, "from_the_nearest_Cu_site_A": 2.04}, "In_to_that_A": 3.38, "host_atoms_well_off_their_sites": 5, "over_the_lowest_form_eV": {"r²SCAN": 0.08}}, {"form": "D", "In": {"height_A": 0.67, "neighbours_A": {"O": [2.12, 2.17, 2.35], "Cu": [2.51, 2.58]}, "next_atom_beyond_those_A": 2.74, "Voronoi_volume_A3": 13.4, "from_the_nearest_Cu_site_A": 2.16, "Bader_charge_e": 1.17}, "host_atoms_well_off_their_sites": 1, "over_the_lowest_form_eV": {"r²SCAN": 0.55}}, {"form": "E", "In": {"height_A": 0.73, "neighbours_A": {"O": [2.12, 2.15, 2.32], "Cu": [2.54, 2.61]}, "next_atom_beyond_those_A": 2.73, "Voronoi_volume_A3": 13.7, "from_the_nearest_Cu_site_A": 2.15, "Bader_charge_e": 1.23}, "host_atoms_well_off_their_sites": 3, "over_the_lowest_form_eV": {"r²SCAN": 0.68}}], "lowest_form_over_the_lowest_state_of_In_here_eV": {"r²SCAN": 0.24, "PBEsol": 0.4, "RPBE": 0.23}, "main_hops": [{"hop": 1, "between_forms": ["E", "C"], "atoms_that_move_A": [["In", 2.45], ["O", 1.2], ["O", 0.85]], "In_at_the_top": {"height_A": 0.64, "neighbours_A": {"O": [2.26, 2.3, 2.31], "Cu": [2.47, 2.63, 2.71], "Si": [2.74]}, "next_atom_beyond_those_A": 2.98, "Voronoi_volume_A3": 13.9, "Bader_charge_e": 1.17}, "top_over_its_two_ends_eV": {"r²SCAN": [0.27, 0.87]}, "top_over_the_lowest_form_eV": {"r²SCAN": 0.95}}, {"hop": 2, "between_forms": ["E", "D"], "atoms_that_move_A": [["Cu", 2.06]], "Cu_at_the_top": {"height_A": 0.87, "neighbours_A": {"O": [1.93, 2.04, 2.32, 2.43], "Cu": [2.36]}, "next_atom_beyond_those_A": 2.8, "Voronoi_volume_A3": 13.4, "Bader_charge_e": 0.78}, "top_over_its_two_ends_eV": {"r²SCAN": [0.33, 0.46]}, "top_over_the_lowest_form_eV": {"r²SCAN": 1.01}}], "lowest_route_along_[-101]": {"hops_in_a_repeat": 7, "repeat_A": {"[-101]": 2.53, "[1-21]": 4.38}, "highest_hop": 2, "migration_barrier_eV": {"r²SCAN": 1.01, "PBEsol": 0.97, "RPBE": 1.03}}, "lowest_route_along_[1-21]": {"hops_in_a_repeat": 7, "repeat_A": {"[-101]": 2.53, "[1-21]": 4.38}, "highest_hop": 2, "migration_barrier_eV": {"r²SCAN": 1.01, "PBEsol": 0.97, "RPBE": 1.03}}}], "result": {"in the perfect crystal": {"carried_in_r²SCAN_by": "In in place of Cu, with one Cu vacancy", "activation_energy_eV": {"r²SCAN": 1.69, "PBEsol": 1.8, "RPBE": 1.47}}, "along [-101]": {"carried_in_r²SCAN_by": "In as an interstitial, or on a site beside an interstitial Cu atom", "activation_energy_eV": {"r²SCAN": 1.25, "PBEsol": 1.37, "RPBE": 1.17}}, "along [1-21]": {"carried_in_r²SCAN_by": "In as an interstitial, or on a site beside an interstitial Cu atom", "activation_energy_eV": {"r²SCAN": 1.25, "PBEsol": 1.37, "RPBE": 1.17}}, "segregation_energy_eV_negative_if_bound": {"r²SCAN": -1.04, "PBEsol": -1.04, "RPBE": -0.7}, "easiest_top_over_the_lowest_state_in_the_perfect_crystal_eV": {"r²SCAN": 0.22, "PBEsol": 0.33, "RPBE": 0.47}, "easiest_direction_less_the_perfect_crystal_eV": {"r²SCAN": -0.44, "PBEsol": -0.43, "RPBE": -0.3}, "agreement": "The methods agree on the sign. In r²SCAN, PBEsol and RPBE the activation energy is lower along the interface. They span 0.14 eV, or 32% of the largest.", "with_the_segregation_energy_counted": {"about": "That difference plus the segregation energy is the change in the activation energy of the flux of In, while it's dilute and in equilibrium with the perfect crystal. A strongly bound one soon fills its sites, and then gains less.", "easiest_direction_less_the_perfect_crystal_eV": {"r²SCAN": -1.48, "PBEsol": -1.46, "RPBE": -1.0}, "agreement": "The methods agree on the sign. In r²SCAN, PBEsol and RPBE that flux has a lower activation energy along the interface. They span 0.48 eV, or 32% of the largest."}, "log10_rates": {"about": "The common logarithm of (kT/h) exp(−E/kT), per second, with that activation energy as E. The prefactor is assumed, and entropies and correlation are left out, so it may be off by a few powers of ten.", "at_100_C": {"easiest direction": {"r²SCAN": -4.0, "PBEsol": -5.6, "RPBE": -2.9, "spread": 2.7}, "perfect crystal": {"r²SCAN": -9.9, "PBEsol": -11.4, "RPBE": -7.0, "spread": 4.4}}, "at_400_C": {"easiest direction": {"r²SCAN": 3.8, "PBEsol": 2.9, "RPBE": 4.4, "spread": 1.5}, "perfect crystal": {"r²SCAN": 0.5, "PBEsol": -0.3, "RPBE": 2.1, "spread": 2.4}}}}, "structures": {"of": "In as an interstitial, or on a site beside an interstitial Cu atom, at the interface, relaxed in r²SCAN", "cell_A": [[7.585, 4.3792, 0.0], [-7.585, 4.3792, 0.0], [0.9284, 1.6236, 25.1475]], "interface_at_z_A": 12.57, "symbols": "Si Si Si O O O O O O Cu Cu Cu Cu Cu Cu Cu Cu Cu Cu Cu Cu O O O O O O Si Si Si O O O O O O Si Si Si O O O O O O Si Si Si O O O O O O Si Si Si O O O O O O Cu Cu Cu Cu Cu Cu Cu Cu Cu Cu Cu Cu Cu Cu Cu Cu Cu Cu Cu Cu Cu Cu Cu Cu Cu Cu Cu Cu Cu Cu Cu Cu Cu Cu Cu Cu Cu Cu Cu Cu Cu Cu Cu Cu Cu Cu Cu Cu Cu Cu Cu Cu Cu Cu Cu Cu Cu Cu Cu Cu Cu Cu Cu Cu Cu Cu Cu Cu Cu Cu Cu Cu Cu Cu Cu In", "lowest_form_A": [[4.91, 5.27, 21.64], [2.38, 0.89, 21.64], [7.44, 0.89, 21.64], [4.43, 3.96, 22.44], [1.9, 8.34, 22.44], [6.96, -0.42, 22.44], [2.57, 2.06, 22.78], [7.63, 2.06, 22.78], [5.1, 6.44, 22.78], [5.28, -0.58, 23.81], [3.96, 1.52, 24.16], [1.36, 1.56, 24.25], [7.8, -0.66, 24.17], [6.41, 1.56, 24.25], [2.75, 3.8, 23.81], [1.43, 5.9, 24.16], [7.81, 3.8, 23.81], [5.28, 3.72, 24.17], [3.88, 5.94, 24.25], [2.75, 8.1, 24.17], [6.49, 5.9, 24.16], [2.41, 4.41, 13.39], [7.71, 4.32, 13.62], [5.22, -0.07, 13.33], [4.62, 2.41, 13.6], [3.02, 6.89, 14.18], [7.04, -1.93, 14.27], [5.13, 1.11, 14.42], [2.72, 5.37, 14.64], [7.69, 5.44, 14.8], [4.24, 5.06, 15.26], [1.63, 1.34, 15.21], [6.61, 1.39, 15.08], [4.15, 0.7, 15.65], [1.55, 5.16, 15.74], [6.76, 4.88, 16.0], [5.26, 5.16, 16.54], [2.72, 0.96, 16.35], [7.63, 1.04, 16.3], [4.83, 4.0, 17.53], [2.18, 8.42, 17.13], [7.11, -0.27, 17.07], [2.81, 2.25, 17.31], [7.72, 2.31, 17.28], [5.2, 6.64, 17.2], [3.59, 3.28, 18.27], [1.08, 7.72, 18.09], [6.08, -1.04, 18.05], [2.53, 4.39, 18.74], [7.68, 4.44, 18.73], [5.06, 0.03, 18.71], [4.27, 2.49, 19.47], [1.9, 6.93, 19.23], [6.94, -1.82, 19.17], [4.89, 1.08, 19.94], [2.38, 5.54, 19.88], [7.46, 5.57, 19.87], [3.83, 5.76, 20.54], [1.32, 1.44, 20.55], [6.35, 1.35, 20.54], [3.82, 0.5, 21.0], [1.3, 5.03, 20.95], [6.35, 5.05, 20.92], [5.52, -2.94, 0.99], [4.25, -0.78, 0.98], [1.74, -0.78, 1.06], [0.5, 1.45, 1.0], [6.8, -0.78, 1.06], [2.99, 1.43, 0.99], [1.72, 3.59, 0.98], [0.46, 5.81, 0.98], [5.55, 1.45, 1.0], [4.27, 3.6, 1.06], [3.02, 5.83, 1.0], [6.78, 3.59, 0.98], [6.77, 5.1, 3.04], [5.5, -1.46, 3.05], [2.99, 7.3, 3.07], [1.72, 0.73, 3.05], [0.47, 2.91, 3.08], [4.25, 0.72, 3.04], [2.98, 2.91, 3.06], [1.72, 5.1, 3.04], [6.78, 0.73, 3.05], [5.52, 2.91, 3.08], [4.25, 5.11, 3.05], [0.44, 7.29, 3.05], [0.42, 8.78, 5.09], [6.75, -2.17, 5.09], [4.23, 6.6, 5.1], [2.96, 0.03, 5.1], [1.71, 2.2, 5.13], [5.5, 0.03, 5.1], [4.22, 2.2, 5.12], [2.97, 4.4, 5.1], [0.45, 4.4, 5.11], [6.76, 2.2, 5.12], [5.48, 4.4, 5.11], [1.69, 6.59, 5.09], [1.66, 8.09, 7.13], [0.41, 1.5, 7.14], [5.47, 5.89, 7.16], [4.22, -0.66, 7.12], [2.95, 1.51, 7.21], [6.76, -0.68, 7.13], [5.48, 1.51, 7.18], [4.21, 3.68, 7.16], [1.71, 3.68, 7.17], [0.43, 5.88, 7.16], [6.72, 3.69, 7.14], [2.94, 5.89, 7.12], [2.92, 7.4, 9.1], [1.64, 0.8, 9.2], [6.71, 5.17, 9.19], [5.46, -1.35, 9.15], [4.22, 0.83, 9.29], [0.41, 2.98, 9.17], [6.71, 0.8, 9.21], [5.43, 3.0, 9.27], [2.96, 2.98, 9.34], [1.7, 5.16, 9.19], [0.38, 7.38, 9.16], [4.16, 5.15, 9.17], [4.11, 6.66, 11.03], [2.9, 0.1, 11.19], [0.37, 8.84, 11.29], [6.73, -2.08, 11.17], [5.46, 0.11, 11.33], [1.63, 2.24, 11.25], [0.37, 4.47, 11.16], [6.73, 2.29, 11.19], [4.2, 2.31, 11.52], [2.87, 4.47, 11.41], [1.63, 6.65, 11.11], [5.4, 4.58, 11.25], [6.1, 3.46, 13.31], [1.81, 7.87, 13.15], [0.82, 3.41, 13.34], [5.08, 6.61, 13.34]], "top_of_the_easiest_route_A": [[4.91, 5.27, 21.64], [2.38, 0.89, 21.64], [7.44, 0.89, 21.64], [4.43, 3.96, 22.44], [1.9, 8.34, 22.44], [6.96, -0.42, 22.44], [2.57, 2.06, 22.78], [7.63, 2.06, 22.78], [5.1, 6.44, 22.78], [5.28, -0.58, 23.81], [3.96, 1.52, 24.16], [1.36, 1.56, 24.25], [7.8, -0.66, 24.17], [6.41, 1.56, 24.25], [2.75, 3.8, 23.81], [1.43, 5.9, 24.16], [7.81, 3.8, 23.81], [5.28, 3.72, 24.17], [3.88, 5.94, 24.25], [2.75, 8.1, 24.17], [6.49, 5.9, 24.16], [2.08, 4.01, 13.91], [7.6, 4.28, 13.41], [5.15, 0.07, 13.39], [4.6, 2.49, 14.28], [2.53, 6.58, 13.48], [6.83, -2.0, 14.19], [5.14, 1.0, 14.69], [2.54, 5.4, 14.58], [7.52, 5.38, 14.6], [4.11, 5.45, 15.12], [1.55, 1.22, 15.08], [6.62, 1.2, 15.27], [4.01, 0.45, 15.75], [1.59, 5.52, 15.9], [6.63, 4.77, 15.83], [5.15, 5.21, 16.36], [2.56, 0.84, 16.35], [7.67, 1.0, 16.47], [4.59, 3.99, 17.22], [1.93, 8.33, 17.08], [7.29, -0.41, 17.17], [2.65, 2.16, 17.28], [7.51, 2.19, 17.54], [5.28, 6.58, 17.22], [3.51, 3.24, 18.14], [0.95, 7.65, 18.17], [6.13, -1.1, 18.08], [2.49, 4.33, 18.75], [7.61, 4.42, 18.8], [5.11, 0.0, 18.67], [4.35, 2.48, 19.27], [1.9, 6.9, 19.24], [6.9, -1.84, 19.29], [4.91, 1.09, 19.87], [2.39, 5.5, 19.88], [7.44, 5.55, 19.93], [3.85, 5.73, 20.51], [1.31, 1.43, 20.56], [6.35, 1.36, 20.54], [3.81, 0.57, 20.93], [1.3, 5.02, 20.96], [6.38, 5.01, 21.0], [5.53, -2.94, 0.98], [4.26, -0.78, 0.98], [1.75, -0.77, 1.06], [0.51, 1.46, 1.0], [6.81, -0.77, 1.06], [3.0, 1.44, 0.99], [1.73, 3.6, 0.98], [0.47, 5.82, 0.99], [5.56, 1.46, 1.0], [4.28, 3.61, 1.06], [3.04, 5.84, 1.0], [6.79, 3.6, 0.99], [6.8, 5.12, 3.04], [5.52, -1.45, 3.05], [3.01, 7.31, 3.08], [1.74, 0.74, 3.05], [0.48, 2.93, 3.08], [4.27, 0.74, 3.04], [2.99, 2.93, 3.05], [1.74, 5.12, 3.04], [6.79, 0.75, 3.05], [5.54, 2.93, 3.08], [4.28, 5.12, 3.05], [0.47, 7.31, 3.06], [0.47, 8.8, 5.11], [6.79, -2.14, 5.1], [4.27, 6.6, 5.12], [2.99, 0.04, 5.11], [1.73, 2.23, 5.11], [5.52, 0.04, 5.1], [4.25, 2.23, 5.09], [3.0, 4.43, 5.09], [0.46, 4.44, 5.1], [6.79, 2.23, 5.13], [5.54, 4.43, 5.11], [1.73, 6.61, 5.11], [1.72, 8.09, 7.18], [0.46, 1.53, 7.14], [5.54, 5.91, 7.18], [4.24, -0.66, 7.16], [2.98, 1.52, 7.16], [6.77, -0.64, 7.14], [5.5, 1.54, 7.14], [4.26, 3.73, 7.12], [1.72, 3.74, 7.12], [0.45, 5.92, 7.19], [6.8, 3.72, 7.19], [3.0, 5.92, 7.15], [2.95, 7.42, 9.25], [1.69, 0.81, 9.21], [6.81, 5.21, 9.25], [5.51, -1.33, 9.2], [4.24, 0.81, 9.22], [0.43, 3.04, 9.13], [6.71, 0.85, 9.18], [5.52, 3.03, 9.17], [2.97, 3.03, 9.13], [1.75, 5.25, 9.19], [0.5, 7.39, 9.35], [4.25, 5.21, 9.17], [4.24, 6.67, 11.13], [2.94, 0.19, 11.26], [0.4, 8.87, 11.44], [6.74, -2.04, 11.24], [5.52, 0.13, 11.42], [1.61, 2.34, 11.11], [0.46, 4.61, 11.06], [6.74, 2.3, 11.22], [4.25, 2.35, 11.15], [2.96, 4.49, 11.22], [1.77, 6.69, 11.59], [5.45, 4.52, 11.2], [5.96, 3.38, 13.31], [4.53, 7.0, 13.45], [0.25, 3.53, 13.09], [2.76, 2.13, 13.3]]}, "run_times": ["search for forms and paths on the learned potential PET-MAD, 22 runs (107 to 139 atoms): 2 to 5,518 s each on 8 vCPUs (AMD EPYC, Intel Xeon).", "search for forms and paths on the learned potential PET-MAD, 2 runs (137 to 139 atoms): 2,850 to 3,868 s each on 16 vCPUs (AMD EPYC).", "force constants on the learned potential PET-MAD, from which DFT's optimiser starts, 17 runs (137 to 139 atoms): 42 to 444 s each on 8 vCPUs (AMD EPYC, Intel Xeon).", "r²SCAN relaxations of forms, paths and saddles in the DFT code, 21 runs (137 to 139 atoms): 12 to 200 s each on one H100.", "r²SCAN single point, with a search for lower electronic states, in the DFT code, 29 runs (107 to 139 atoms): 39 to 57 s each on one H100.", "PBEsol stresses of the perfect crystal, for its lattice, in the DFT code (1 atoms): 4 s on 16 vCPUs (AMD EPYC).", "PBEsol single point, with a search for lower electronic states, in the DFT code, 12 runs (107 to 139 atoms): 24 to 42 s each on one H100.", "RPBE stresses of the perfect crystal, for its lattice, in the DFT code (1 atoms): 5 s on 16 vCPUs (AMD EPYC).", "RPBE single point, with a search for lower electronic states, in the DFT code, 12 runs (107 to 139 atoms): 25 to 38 s each on one H100.", "r²SCAN single point, with a search for lower electronic states, in the DFT code (138 atoms): 46 s on one H200.", "PBEsol single point, with a search for lower electronic states, in the DFT code (138 atoms): 27 s on one H200.", "RPBE single point, with a search for lower electronic states, in the DFT code (138 atoms): 26 s on one H200.", "r²SCAN relaxations of forms, paths and saddles in the DFT code, 5 runs (107 to 108 atoms): 238 to 502 s each on 8 vCPUs (AMD EPYC 9755).", "r²SCAN single point, with a search for lower electronic states, in the DFT code (108 atoms): 441 s on 16 vCPUs (AMD EPYC).", "PBEsol single point, with a search for lower electronic states, in the DFT code (108 atoms): 281 s on 16 vCPUs (AMD EPYC).", "RPBE single point, with a search for lower electronic states, in the DFT code (108 atoms): 298 s on 16 vCPUs (AMD EPYC)."]}